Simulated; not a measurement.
{"formula": "Ru0.233Fe0.767Si", "space_group": "Pm-3m", "property": "random alloy", "of": {"alloy": "Ru1-xFexSi", "x": 0.767}, "method": {"name": "r²SCAN on a special quasirandom cell of 60 atoms, at 0 K and without the entropy of mixing", "program": "The DFT code, and icet 4.0 for the arrangement", "known_error": "We have no test on such alloys, and in our tests on eight alloys of two metals, the mixing energy missed the measured or fitted one by 17 meV per atom on average, and by 48 in Cu–Au."}, "notes": ["Neither end member was found to have moments, and the cell was calculated without spin.", "The distances are means over each shared site's 8 nearest atoms.", "The formation energy is relative to ferromagnetic bcc Fe, hcp Ru and diamond Si.", "r²SCAN puts the magnetic metals Cr, Fe and Co too low in energy beside many of their compounds, so one that has been made can seem unstable, most of all where that element is among its competing phases. In our tests, the formation energies of CoSb, Co₂P, Zr₂Co, HfCo₂, FeGe, FeSi and Cr₃Si lay about 0.1 to 0.2 eV per atom above measured ones, but those of Pt's alloys with Cr or Fe (CrPt₃, FePt, FePt₃ and Fe₃Pt) lay about as far below."], "structure": {"cell": {"a": 2.78}, "sites": [[{"Ru": 0.233, "Fe": 0.767}, "1a", 0, 0, 0], ["Si", "1b", 0.5, 0.5, 0.5]], "relaxed_in": "r²SCAN", "starting_structure": "one between the relaxed RuSi and FeSi, both begun in the structure of RuSi, which is a calculated one from the Materials Project"}, "values": {"mixing_energy_meV_per_atom": 38.6, "interaction_parameter_eV_per_shared_site": 0.432, "formation_energy_eV_per_atom": -0.319, "density_g_per_cm3": 7.3, "volume_Å3_per_atom": 10.75, "volume_above_vegards_law_percent": 1.1, "mean_nearest_neighbour_distances_Å": {"Ru–Si": 2.46, "Fe–Si": 2.39}}, "ground_state": {"method": "r²SCAN", "program": "dft", "energy_above_hull_meV_per_atom": 51}, "notes_on_the_results": {"notes": ["Among measured and predicted phases the hull is of FeSi (P2_13), Ru2Si3 (Pbcn) and Fe3Si (Pm-3n), and lies 12 meV per atom below the end members in this structure, from which the mixing energy is taken.", "The mixing energy takes the end members on the cell's own k-points, and would be 38.6 meV per atom with them on their usual meshes. In our tests on small cells of metals, the k-points left errors of up to 4 meV per atom in the mixing energy.", "The structure is the supercell's average, in RuSi's symmetry, and the atoms lie up to 0.11 Å from its sites. A learned potential took the relaxation's first steps, and DFT finished it.", "The Fe₃Si on the hull lies 15 meV per atom below a measured form, which is in space group Fm-3m (COD 9015475)."]}, "run_times": {"this_property": ["r²SCAN single point, 4 runs (2 atoms): from 3 s (500 k-points, spin-polarised) to 3 s (2,000 k-points, spin-polarised, light settings) on 4 vCPUs (AMD EPYC), summing to 12 s.", "r²SCAN relaxation, 2 runs (2 atoms, 4 steps): 5 s (3,456 k-points) and 5 s (8,788 k-points) on 4 vCPUs (AMD EPYC).", "r²SCAN single point with band energies (2 atoms, 2,048 k-points, bands at 288 k-points): 5 s on 4 vCPUs (AMD EPYC).", "The learned potential PET-OMat, first guess at the structure, which DFT may not use (2 atoms): 7 s on 4 vCPUs (AMD EPYC).", "r²SCAN single point, 19 runs: from 3 s (2 atoms, 500 k-points, spin-polarised) to 43 s (2 atoms, 4,500 k-points) on 4 vCPUs (Intel Xeon), summing to 3.0 min.", "r²SCAN single point (60 atoms, 150 k-points): 2.4 min on 16 vCPUs (Intel Xeon).", "r²SCAN relaxation, 4 runs: from 5 s (2 atoms, 4,394 k-points, 6 steps) to 12 s (4 atoms, 9×9×9 k-mesh, spin-polarised, 7 steps) on 4 vCPUs (Intel Xeon), summing to 35 s.", "r²SCAN relaxation (60 atoms, 72 k-points, 4 steps): 2.9 min on 16 vCPUs (Intel Xeon).", "r²SCAN single point with band energies, 4 runs (2 atoms, 2,000 k-points): from 5 s (bands at 9 k-points) to 9 s (bands at 1,017 k-points) on 4 vCPUs (Intel Xeon), summing to 27 s.", "The learned potential PET-MAD, relaxations of the shaken end members, with the choice of their supercell (60 atoms): 20 s on 4 vCPUs (AMD EPYC).", "icet and the learned potential PET-MAD, search for a special quasirandom structure, and its relaxation to start DFT from (60 atoms): 20 s on 4 vCPUs (AMD EPYC).", "Together these used 1.8 vCPU-hours.", "Its runs, timed or not, include those on its pure end members."]}}